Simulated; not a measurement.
{"formula": "Tm3Au3Sb4", "space_group": "I-43d", "property": "band gap", "method": {"name": "HSE06, without phonons or spin–orbit coupling, but for the values that name the coupling", "program": "our DFT code", "known_error": "In our tests on six semiconductors with 4f electrons in the core, HSE06's gap was narrower than the measured one, mostly an edge of absorption, by 0.35 eV on average and by up to 0.6."}, "notes": ["HSE06's band edges were sought on its k-mesh, at points where the ground state's bands lie at or near their edges, and where its own levels pointed to a narrower gap. So a place that symmetry doesn't fix is usually taken from those bands, and is only rough.", "Real 4f levels can lie within the gap, and absorb light below it.", "Coordinates of k are in the reciprocal axes of the conventional cell.", "The remaining notes are on the crystal's structure and ground state.", "Tm is calculated as trivalent, with its 4f electrons held in the core, so their moment and levels are left out. Its PAW file is pslibrary's, regenerated with an added f projector that was set by agreement with VASP.", "Tm's empty 4f level may really lie below the conduction band, and narrow the gap.", "The ground state's values with spin–orbit coupling are our DFT code's without it, plus the changes that VASP finds in r²SCAN, since our DFT code can't add it with our PAW files that hold 4f electrons in the core."], "structure": {"cell": {"a": 9.811}, "sites": [["Tm", "12a", 0.375, 0, 0.25], ["Au", "12b", 0.875, 0, 0.25], ["Sb", "16c", 0.0885, 0.0885, 0.0885]], "relaxed_in": "r²SCAN", "starting_structure": "a calculated one from the Materials Project"}, "values": {"band_gap_eV": 0.97, "gap_type": "indirect", "valence_top_at": "near k = (0.29, 0.29, 0)", "conduction_bottom_at": "Γ", "least_direct_gap_eV": 1.17, "least_direct_gap_at": "Γ", "band_gap_with_spin_orbit_eV": 0.88, "least_direct_gap_with_spin_orbit_eV": 1.05}, "ground_state": {"method": "r²SCAN", "program": "our DFT code", "energy_above_hull_meV_per_atom": 0, "band_gap_eV": 0.79, "band_gap_with_spin_orbit_eV": 0.71, "magnetic_order_without_4f_moments": "none"}, "notes_on_the_results": {"notes": ["At their nearest, the two edges' k-points lie 0.26 Å⁻¹ apart.", "The gap with spin–orbit coupling is HSE06's, less the 0.09 eV that the coupling takes from the gap in VASP's r²SCAN on this structure. That is only an estimate. The least direct gap with it is estimated in the same way. The coupling can't be added in our DFT code, since our PAW files with 4f electrons in the core are only scalar-relativistic."]}, "run_times": {"this_property": ["Our DFT code, HSE06 single point with band energies (20 atoms, 32 k-points, bands at 2 k-points): 3.6 min on 16 vCPUs (AMD EPYC)."]}}